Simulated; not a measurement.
{"formula": "IrPtGe6S2", "space_group": "P-1", "property": "optical response and colour of a metal", "method": {"name": "r²SCAN", "program": "dft", "known_error": "In our tests on 21 metals, its reflectance near 633 nm missed the measured one by 4 percentage points in the median, but by 19 to 28 in copper, TiN and AuAl₂, and in an earlier test by 38 in VN."}, "notes": ["The spectrum is that of independent particles, without local fields or spin–orbit coupling. The free electrons' damping isn't calculated, but taken as 0.1 eV. The transitions between bands are smeared by 0.1 eV, and their lifetimes, which would smooth peaks and dips, are left out.", "A reflectance is a flat surface's at normal incidence, and the colour is that of its mirror reflection in daylight. They and ε are means over polarisations. The film is free-standing and has that mean ε, and the sunlight is AM1.5G. The sphere is far smaller than the wavelength, and a value for a range is a mean over photon energy.", "The lowest plasmon is taken as the first energy at which ε₁ rises through zero with an ε₂ under 2, or under 5 if that zero is sharp. The strongest peak of energy loss can lie far higher. Over 8 eV ε₁ often grazes zero, so the plasmon can be many eV wide, and another zero could have counted. Its energy hasn't been tested against measurement."], "structure": {"cell": {"a": 6.262, "b": 6.303, "c": 6.353, "alpha": 114.08, "beta": 119.24, "gamma": 90.52}, "sites": [["Ir", "1a", 0, 0, 0], ["Pt", "1e", 0.5, 0.5, 0], ["Ge", "2i", 0.1762, 0.6748, 0.093], ["Ge", "2i", 0.1841, 0.2906, 0.4863], ["Ge", "2i", 0.3924, 0.1583, 0.0632], ["S", "2i", 0.2315, 0.6909, 0.4975]], "relaxed_in": "r²SCAN", "starting_structure": "a calculated one from the Alexandria database"}, "values": {"unscreened_plasma_energy_of_free_electrons_eV": 2.99, "least_unscreened_plasma_energy_over_polarisations_eV": 2.12, "polarisation_of_plasmon_and_onset": "in the direction in which the crystal conducts best", "lowest_plasmon_eV": 18.77, "interband_onset_eV": null, "reflectance_percent": {"450 nm": 48, "550 nm": 48, "633 nm": 47, "650 nm": 46}, "permittivity_at_633_nm": {"ε1": 15, "ε2": 18}, "interband_ε2": {"0.5 eV": 18, "0.75 eV": 14, "1 eV": 13, "1.25 eV": 14, "1.5 eV": 13, "2 eV": 19, "3 eV": 16, "5 eV": 12}, "colour_CIELAB": {"L*": 75, "a*": -1, "b*": 0, "C*": 1}, "sunlight_absorbed_by_an_opaque_piece_percent": 54, "daylight_through_a_10_nm_film_percent": 21, "width_of_hyperbolic_range_eV": 0.0, "absorption_of_a_small_sphere_in_water_um2_per_um3": {"400 to 700 nm": 10, "700 to 1350 nm": 4.7}, "mean_interband_ε2_from_800_to_2500_nm": 14}, "ground_state": {"method": "r²SCAN", "program": "dft", "energy_above_hull_meV_per_atom": 123, "magnetic_order": "none"}, "notes_on_the_results": {"notes": ["The free electrons' plasma energy is 2.99 eV (3.6 at 28° from c, 3.1 at 51° from b and 2.1 at 20° from a). The plasmon is given for light polarised in the direction in which the crystal conducts best. That polarisation's ε₁ first rises through zero at 0.89 eV, but with an ε₂ of 16 that is too damped to count as a plasmon. The lowest zero that is sharp, or has little loss, is the plasmon at 18.77 eV.", "Up to 8 eV, the mean ε₂ of the transitions between bands has a local peak of 20 at 2.2 eV. For light polarised in the direction in which the crystal conducts best, the ε₂ of the transitions between bands is already over 1 at 0.3 eV, the lowest energy that is looked at, so no onset is given. A clear window, in which it stays under 1 just above the plasmon, is looked for only where the plasmon lies under 5 eV.", "At 633 nm, by axis, ε is 9.4 + 14i at 11° from b, 15 + 16i at 10° from a and 20 + 26i at 54° from c. Depending on the polarisation, the reflectance runs from 41 to 54%, a contrast of 13 points.", "The absorption of a small sphere of it in water has no strong, clear peak between 0.5 and 5 eV, but rises to 45 μm² per μm³ by 5 eV. The sphere's plasmon needs ε₁ near −3.5 and a small ε₂.", "From 4.50 eV to 5.44 eV, ε₁ is negative for one polarisation and positive for another, and that is the widest of several such stretches. But to count as hyperbolic it has to be larger in size than ε₂ in both, and no such range is 0.05 eV wide. Within that stretch it comes nearest at 4.64 eV, where ε is −1.8 + 13i at 61° from c and 2.0 + 14i at 31° from c."]}, "run_times": {"this_property": ["r²SCAN single point with independent-particle optics (10 atoms, 7×7×7 k-mesh, 132 bands, k·p interpolation between the k-points): 56 s on 16 vCPUs (AMD EPYC)."]}}